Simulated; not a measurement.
{"formula": "YCo4Au3O12", "space_group": "Im-3", "property": "refractive index and optical absorption", "method": {"name": "r²SCAN+U by independent particles, moved to HSE06's gap, without excitons, local fields, phonons or spin–orbit coupling", "program": "dft"}, "notes": ["If p, d or f levels of Au form a band edge, spin–orbit coupling mixes them, which can brighten a weak or forbidden transition, though not one that parity forbids.", "The onsets share the error of HSE06's gap. In our tests on eight compounds of Cr, Fe, Co or Ni without moments, HSE06's gap was always wider than the measured one, by 0.5 to 2.3 eV, about as much as it lay above plain r²SCAN's.", "The remaining notes are on the crystal's structure and ground state.", "In a compound of low-spin Fe, Co or Ni without moments, the gap in r²SCAN+U can be too wide as well as too narrow."], "caution": "Some of these results are doubtful; see the notes after them.", "structure": {"cell": {"a": 7.317}, "sites": [["Y", "2a", 0, 0, 0], ["Co", "8c", 0.25, 0.25, 0.25], ["Au", "6b", 0, 0.5, 0.5], ["O", "24g", 0, 0.1765, 0.2913]], "relaxed_in": "r²SCAN+U (U = 2.3 eV on Co)", "starting_structure": "a calculated one from the Open Quantum Materials Database"}, "values": {"refractive_index_at_long_wavelengths": 2.62, "electronic_permittivity": 6.87, "refractive_index_at_589_nm": 2.78, "abbe_number": 12, "onset_of_direct_absorption_at_1_per_μm_eV": 2.92, "onset_above_band_gap_eV": 0.12, "onset_of_direct_absorption_at_10_per_μm_eV": 3.48, "direct_absorption_at_589_nm_per_μm": 0, "efficiency_of_an_ideal_solar_cell_0.5_μm_thick_by_direct_absorption_percent": 5.3}, "ground_state": {"method": "r²SCAN+U", "program": "dft", "energy_above_hull_meV_per_atom": 12, "magnetic_order": "none"}, "notes_on_the_results": {"notes": ["The shift to HSE06's gap, of 1.36 eV, is probably set by d or f levels. It would then be false for the other transitions, and this spectrum far from the real one.", "Every transition is moved up by 1.36 eV, which makes the least direct gap 2.83 eV, as in HSE06. The band gap in HSE06 is 2.80 eV, and without phonons nothing is absorbed between the two.", "The transition across r²SCAN+U's least direct gap, at Γ, is forbidden or nearly so: its Kane energy 2|p|²/m is under 0.01 eV. The first transition at that point whose mean Kane energy is 1 eV or more lies 1.24 eV higher.", "Up to 10 eV, the mean ε₂, smoothed by 0.1 eV, has peaks of 9.6 at 5.9 eV and 5.1 at 9.4 eV.", "Sunlight (AM1.5G) offers 3.1 mA/cm² above the band gap of 2.80 eV, of which a film 500 nm thick on a mirror, with no reflection at its front, absorbs 2.3. With only the radiative loss of a perfect absorber with that gap, a film's efficiency would be 5.3%.", "If this gap lies between the filled and the empty d levels of Co, HSE06 may overstate it, since in pyrite it sets such levels over 1 eV farther apart than GW does (Zhang and Jiang, 2021, Front. Chem. 9, 747972). The onsets would then be too high, and the index too low."], "on_the_method": {"known_error": "In our test on pyrite, in which so large a shift was set by d levels, this method put the edge of absorption over 1 eV too high."}}, "run_times": {"this_property": ["HSE06 single point with band energies (20 atoms, 96 k-points, bands at 6 k-points): 45 s on 16 vCPUs (AMD EPYC).", "r²SCAN+U single point with independent-particle optics (20 atoms, 192 k-points, 48-point k-mesh for the optics, 178 bands, k·p interpolation between the k-points): 1.7 min on 4 vCPUs (AMD EPYC).", "r²SCAN+U single point with independent-particle optics (20 atoms, 192 k-points, 1 k-point for the optics, 50 empty bands): 52 s on 4 vCPUs (AMD EPYC).", "Together these used 22 vCPU-minutes."]}}